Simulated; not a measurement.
{"formula": "La2O3", "space_group": "Ia-3", "property": "relaxed structure and ground state", "method": {"name": "PBE", "program": "dft", "in_general": "The crystal is relaxed with density functional theory in a plane-wave PAW code, using PBE, a GGA functional, with spin. DFT starts from a learned potential's guess (PET-MAD or PET-OMat) where that lies near the starting structure, and from the starting structure too where the guess goes far. A few collinear magnetic orders are tried wherever a moment survives, and the relaxation keeps the starting symmetry unless such an order lowers it. All this is at 0 K, for perfectly ordered crystals, without zero-point energy, spin–orbit coupling, a Hubbard U or long-range dispersion forces."}, "values": {"volume_Å3_per_atom": 18.57, "density_g_per_cm3": 5.83, "formation_energy_eV_per_atom": -3.417, "band_gap_eV": 3.52, "least_direct_gap_eV": 3.68, "magnetic_order": "none"}, "structure": {"cell": {"a": 11.41}, "sites": [["La", "8a", 0, 0, 0], ["La", "24d", 0.2791, 0, 0.25], ["O", "48e", 0.1019, 0.1391, 0.6287]], "relaxed_in": "PBE", "starting_structure": "a calculated one from the Materials Project", "before_relaxation": {"space_group": "Ia-3", "cell": {"a": 11.36}, "sites": [["La", "8a", 0, 0, 0], ["La", "24d", 0.2785, 0, 0.25], ["O", "48e", 0.1021, 0.1395, 0.6283]]}}, "measured": ["Measured at an unlisted temperature: a = 11.420 Å (Bommer, Zeitschrift für anorganische und allgemeine Chemie 241, 273, 1939; COD 1537842). Cells that old were often given in kX units, and so may be 0.2% too short. The relaxed volume is 0.3% smaller. Only the cell is compared, since that entry's coordinates are uncertain."], "notes_on_the_results": {"notes": ["Relaxed La₂O₃: space group Ia-3, 40 atoms in the primitive cell, 18.57 Å³ per atom, 5.83 g/cm³", "Neighbours: La1 has 6 O at 2.46 Å [LaO₆ octahedron, angles 78 to 102°]. La2 has 6 O (2 at 2.42, 2 at 2.43 and 2 at 2.51 Å). O has 4 La at 2.42 to 2.51 Å. The shortest La–La distance is 3.81 Å.", "Formation energy: −3.417 eV per atom, from double hcp La (space group P6_3/mmc) and O₂ molecules.", "Magnetism: no moments survive from a start with parallel spins.", "Band gap (PBE): 3.52 eV, indirect, from H to Γ. The least direct gap is 3.68 eV, at Γ."]}, "run_times": {"this_calculation": ["The learned potential PET-MAD, first guess at the structure, which DFT may not use (40 atoms): 15 s on 4 vCPUs (AMD EPYC).", "PBE single point, 2 runs (40 atoms): 46 s (4×4×4 k-mesh) and 57 s (3×3×3 k-mesh, spin-polarised) on 4 vCPUs (Intel Xeon).", "PBE relaxation (40 atoms, 3×3×3 k-mesh, 6 steps): 10 s on 16 vCPUs (AMD EPYC).", "PBE single point with band energies, 3 runs (40 atoms, 3×3×3 k-mesh): from 22 s (bands at 25 k-points) to 31 s (bands at 14 k-points) on 16 vCPUs (Intel Xeon), summing to 75 s.", "Together these used 31 vCPU-minutes."]}}